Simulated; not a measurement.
{"formula": "Sr2CaLaIr", "space_group": "P4/mmm", "property": "plasma frequency and Fermi velocity", "method": {"name": "r²SCAN", "program": "The DFT code and BoltzTraP2 26.3.1", "known_error": "In our tests on 28 metals, its plasma frequencies missed the measured ones by 13% in the median and were mostly too high, most of all in the magnets Fe and FeSn, at 1.7 and 2.6 times the measured."}, "notes": ["BoltzTraP2 interpolated the bands from 112 irreducible k-points. The sums over the Fermi surface are at 300 K, without spin–orbit coupling. The plasma frequency is Drude's, unscreened. All electrons are taken to have one mean free path λ, which isn't calculated. Correlations that make electrons heavier are left out."], "values": {"plasma_frequency_eV": 2.79, "rms_fermi_velocity_1e5_m_per_s": 4.17, "resistivity_times_mean_free_path_1e-16_ohm_m2": 28.4, "lowest_plasma_frequency_eV": 2.75, "highest_plasma_frequency_eV": 2.81, "resistivity_times_mean_free_path_along_best_axis_1e-16_ohm_m2": 27.3, "resistivity_times_mean_free_path_along_worst_axis_1e-16_ohm_m2": 31.0}, "structure": {"cell": {"a": 6.064, "c": 5.506}, "sites": [["Sr", "2e", 0, 0.5, 0.5], ["Ca", "1a", 0, 0, 0], ["La", "1c", 0.5, 0.5, 0], ["Ir", "1d", 0.5, 0.5, 0.5]], "relaxed_in": "r²SCAN", "starting_structure": "a calculated one from the Alexandria database"}, "ground_state": {"method": "r²SCAN", "program": "dft", "energy_above_hull_meV_per_atom": 92, "magnetic_order": "none"}, "notes_on_the_results": {"notes": ["The plasma frequency is 2.81 eV in the ab plane and 2.75 along c, with a root mean square of 2.79. On their own k-mesh, these sums have 0.70 states per eV and atom at the Fermi level.", "The resistivity times λ is 27.3 × 10⁻¹⁶ Ω m² in the ab plane and 31.0 along c, with a harmonic mean of 28.4."]}, "run_times": {"this_property": ["r²SCAN single point with band energies, 2 runs (5 atoms, 250 k-points): 18 s (bands at 48 k-points) and 19 s (bands at 112 k-points) on 4 vCPUs (Intel Xeon).", "r²SCAN single point with band energies (5 atoms, 250 k-points, bands at 320 k-points): 7 s on 16 vCPUs (AMD EPYC).", "BoltzTraP2, band interpolation and Boltzmann transport, 2 runs (5 atoms, 5 bands): 3 s (48 irreducible k-points) and 3 s (112 irreducible k-points) on 4 vCPUs (AMD EPYC).", "Together these used 4.7 vCPU-minutes."]}}